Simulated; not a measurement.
{"formula": "SrYAgSe3", "space_group": "Cmcm", "property": "large polarons", "method": {"name": "r²SCAN+rVV10, by Fröhlich's model and Feynman's solution of it, from the band masses, the Born charges and the vibrations at Γ, with the response to a field in r²SCAN", "program": "dft", "known_error": "In our tests on six simple semiconductors and halides, the electrons' coupling lay within 20% of the value that follows from measurements in five (listed by Devreese, arXiv:cond-mat/0004497) and was half of it in CuCl (whose measured phonon we took from memory), and holes, edges of d or f bands and compounds of Pb, Bi or Po weren't tested."}, "notes": ["Spin–orbit coupling is left out. Where an edge is made of the levels of Se, other than s levels, it can change that carrier's mass severalfold, and the other values change with the mass.", "Masses are in electron masses, at the polar phonons' energy from each band edge, and α is the Fröhlich coupling. The model leaves out short-range forces, which can trap a carrier whatever its α.", "Here k is in the reciprocal vectors of the cell that is given.", "The remaining notes are on the crystal's structure and ground state.", "r²SCAN+rVV10 puts Cu's and Ag's filled d levels too high, so such a compound's gap is typically 0.6 to 1.1 eV too narrow, and can close."], "caution": "The crystal's structure or ground state is in some doubt; see the notes after the results.", "values": {"electron_frohlich_coupling": 1.89, "electron_polaron_binding_meV": 45, "electron_polaron_mass_m_e": 1.1, "hole_frohlich_coupling": 1.72, "hole_polaron_binding_meV": 41, "hole_polaron_mass_m_e": 1.0, "mean_longitudinal_polar_phonon_meV": 23}, "structure": {"cell": {"a": 4.163, "b": 13.716, "c": 10.627}, "sites": [["Ag", "4c", 0, 0.4723, 0.25], ["Sr", "4c", 0, 0.7547, 0.25], ["Y", "4a", 0, 0, 0], ["Se", "4c", 0, 0.0892, 0.25], ["Se", "8f", 0, 0.3584, 0.0548]], "relaxed_in": "r²SCAN+rVV10", "starting_structure": "a calculated one, made by putting other elements into a structure from the Materials Project or the Crystallography Open Database and relaxing it with the learned potential PET-OMat"}, "ground_state": {"method": "r²SCAN+rVV10", "program": "dft", "energy_above_hull_meV_per_atom": 9, "magnetic_order": "none"}, "notes_on_the_results": {"notes": ["ε∞ is 6.63 and ε₀ is 16.1, and 1/ε∞ − 1/ε₀, as a mean over directions, is 0.0882. The longitudinal polar modes that screen most lie between 18 and 27 meV.", "Electrons, at the zone-boundary point k = (0, 1, 0): the conductivity mass is 0.72, and α uses ⟨√m⟩² = 0.76. Summed over the polar modes, α is 1.89, and with a mean phonon of 23 meV the length √(ħ/2mω) is 14.7 Å. The polaron is bound by 45.0 meV, and its mass is 1.1.", "Holes, at Γ: the conductivity mass is 0.71, and α uses ⟨√m⟩² = 0.64, over 2 bands. Summed over the polar modes, α is 1.72, and with a mean phonon of 23 meV the length √(ħ/2mω) is 16.1 Å. The polaron is bound by 41.0 meV, and its mass is 1.0. With the band's anisotropy, the coupling adds to the polaron's mass, to first order, as α = 1.92 would in a round band. The bands' mixing, which is left out, would make the polaron heavier. By direction and band, the masses run from about 0.24 to 1.6 or more, so one mass stands for them only roughly.", "Each band within 0.12 eV of an edge is calculated out to 0.4 Å⁻¹ from it, and interpolated smoothly between the calculated directions. The conductivity mass is from the carriers' mean squared speed in those bands, by Boltzmann's weights. Their kT is set to two fifths of the phonons' energy, so that a parabolic band's current would be carried at that energy.", "For the coupling and the range of masses, a band is taken as a parabola in each direction, which understates α and the polaron's mass where it flattens further out. Where it doesn't reach the phonons' energy, the parabola is fitted where it comes nearest to that, and is rough. In the coupling, a split-off band counts by its Boltzmann factor at 300 K, or is left out if it's over 0.04 eV away and flat in some direction. A polaron's mass is the conductivity mass times the factor that Feynman's whole solution gives for the ellipsoid that best fits its band.", "The remaining notes are on the crystal's structure and ground state.", "The crystal lies 9 meV per atom above another structure of this formula, one from Alexandria in space group P2_1/m."]}, "run_times": {"this_property": ["r²SCAN+rVV10 finite-difference Γ-point phonons with their ground state (12 atoms, 81 k-points): 2.4 min on 16 vCPUs (Intel Xeon).", "r²SCAN DFPT permittivity and Born charges with their ground state (12 atoms, 81 k-points, further k-points of its own for the field's response): 51 s on 16 vCPUs (AMD EPYC).", "r²SCAN+rVV10 single point with band energies, 2 runs (12 atoms, 48 k-points, bands at 56 k-points): 12 to 13 s each on 16 vCPUs (Intel Xeon).", "Together these used 59 vCPU-minutes."]}}